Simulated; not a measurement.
{"formula": "Ga2CrNpO8", "space_group": "Cmmm", "property": "effective masses", "method": {"name": "r²SCAN without spin–orbit coupling or phonons, as the bare bands' conductivity masses, averaged over each edge's carriers at 300 K", "program": "The DFT code and BoltzTraP2 26.3.1"}, "notes": ["A carrier's mass is the harmonic mean over directions.", "The distance to the next band is the least at one k-point, among the states within 0.1 eV of the edge.", "The masses are averaged over magnetic domains.", "The moments are held in their order, which a real crystal may have lost at 300 K. Another order, even of nearly the same energy, can halve or double a heavy mass.", "Values are capped at 50 mₑ. A heavier mass is only rough, and the interpolation's noise can make it far too light.", "In reality an actinide's 5f bands are much changed by spin–orbit coupling and by correlation, which are left out, so the figures for any edge that is made of them are only a rough guide.", "The remaining notes are on the crystal's structure and ground state.", "A partly filled 5f shell has several states in r²SCAN, and a calculation can end in one that is up to 0.1 eV per atom above the lowest, with another gap and another ranking of the magnetic orders.", "The ground state's moments on neptunium are the spins alone, without the orbital moments that spin–orbit coupling brings. The real moments on neptunium, and their order, may be quite different, or they may vanish.", "r²SCAN puts the filled 5f levels of neptunium too high and the empty ones too low, so the real gap may be much wider than r²SCAN's, as it was by 1.5 to 2 eV in our tests of three dioxides.", "r²SCAN can choose the wrong magnetic order, or give one to a crystal that really has none."], "caution": "Some of these results are doubtful; see the notes after them.", "structure": {"cell": {"a": 6.426, "b": 6.56, "c": 6.14}, "sites": [["Ga", "4k", 0, 0, 0.2343], ["Cr", "2b", 0.5, 0, 0], ["Np", "2c", 0.5, 0, 0.5], ["O", "4g", 0.2078, 0, 0], ["O", "4h", 0.1859, 0, 0.5], ["O", "8n", 0, 0.3025, 0.2354]], "relaxed_in": "r²SCAN", "starting_structure": "a calculated one from the Alexandria database"}, "values": {"electron_mass_mₑ": 20, "electron_masses_by_direction_mₑ": {"along c": 12, "along b": 27, "along a": 27}, "electron_density_of_states_mass_mₑ": 13, "effective_density_of_conduction_states_at_300_K_per_cm3": 1.1e+21, "distance_to_the_next_conduction_band_of_its_spin_eV": 0.76, "hole_mass_mₑ": 7.8, "hole_masses_by_direction_mₑ": {"along a": 5.2, "along b": 5.8, "along c": "over 50"}, "hole_density_of_states_mass_mₑ": 9.3, "effective_density_of_valence_states_at_300_K_per_cm3": 7.1e+20, "distance_to_the_next_valence_band_of_its_spin_eV": 0.28}, "ground_state": {"method": "r²SCAN", "program": "dft", "energy_above_hull_meV_per_atom": 63, "magnetic_order": "antiferromagnetic", "kind_of_order_is_decided_in_this_method": false}, "notes_on_the_results": {"notes": ["Holes: 5.24 mₑ along a, 5.79 along b and 54 along c, with a harmonic mean of 7.85. Their density-of-states mass, with all bands and valleys, is 9.26 mₑ. At the edge's own wavevector, the next band of its spin lies 0.37 eV lower. Among the states within 0.1 eV of the edge, that vertical distance falls to about 0.28 eV.", "HSE06 puts a band edge in another valley, so the masses may differ from these.", "The gap of these bands, 0.67 eV, is well under HSE06's, 2.43, so their edges may be other states than the real ones, or have other shapes.", "The magnetic cell is twice as large as the crystal's primitive cell. That folds the bands, so the next band can be the same one, brought from another wavevector.", "The remaining notes are on the crystal's structure and ground state.", "The magnetic order is undecided, since the lowest states are too close to rank with confidence.", "The gap depends on the order: in r²SCAN and on the same k-points, another state, with a net moment of 3.0 μB per formula unit, has a gap that is 0.31 eV narrower."], "on_the_method": {"known_error": "We have no test on magnets or on bands as narrow as its electrons' and holes', whose masses depend strongly on the functional, and whose real carriers often hop as small polarons."}}, "run_times": {"this_property": ["r²SCAN single point with band energies, 4 runs (24 atoms, 144 k-points, spin-polarised): from 42 s (bands at 66 k-points) to 3.0 min (bands at 320 k-points) on 16 vCPUs (Intel Xeon), summing to 7.9 min.", "BoltzTraP2, band interpolation and Boltzmann transport (24 atoms, 6 bands, 299 irreducible k-points): 4 s on 4 vCPUs (Intel Xeon).", "Together these used 2.1 vCPU-hours."]}}